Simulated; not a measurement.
{"formula": "CuInO2", "space_group": "R-3m", "property": "core-level binding energy in X-ray photoemission", "of": {"line": "O 1s"}, "method": {"name": "HSE06 without the valence electrons' spin–orbit coupling, with a core electron taken out of one atom in a supercell of 64 atoms, and the valence electrons relaxed (ΔSCF)", "program": "dft", "known_error": "In our tests without moments, this calculation in HSE06 missed 25 measured lines of B to Ti by 0.45 eV on average, mostly on the low side."}, "notes": ["The hole leaves the supercell charged. The DFT code adds 0.43 eV for its periodic images, with the electrons' permittivity of 4.4 to 5.3 that it gives in r²SCAN.", "Counted from the valence band's top, an energy tells as much of that top as of the atom's charge, and a spectrum that is counted from the Fermi level would lie higher.", "The energies are the calculation's own, with no measured line to set their scale. In the supercell, the DFT code's search for a lower state of the electrons was off. Satellites, vibrations and surfaces are left out.", "The remaining notes are on the crystal's structure and ground state.", "r²SCAN binds monovalent Cu in oxides too weakly against divalent Cu and the metal, by about 0.1 eV for each Cu atom in our test against measurement. So it makes Cu₂O unstable against CuO and Cu, though the real one is stable.", "r²SCAN puts Cu's and Ag's filled d levels too high, so such a compound's gap is typically 0.8 to 1.5 eV too narrow, and can close."], "values": {"binding_energy_from_the_valence_band_top_eV": 528.56, "counted_from": "the valence band's top"}, "structure": {"cell": {"a": 3.307, "c": 17.317}, "sites": [["Cu", "3a", 0, 0, 0], ["In", "3b", 0, 0, 0.5], ["O", "6c", 0, 0, 0.1056]], "relaxed_in": "r²SCAN", "starting_structure": "a measured one from the Crystallography Open Database"}, "ground_state": {"method": "r²SCAN", "program": "dft", "energy_above_hull_meV_per_atom": 21, "magnetic_order": "none"}, "notes_on_the_results": {"notes": ["The same calculation in plain r²SCAN gives 530.00 eV. Part of that difference is the core's own, and alike in all of the element's crystals."]}, "run_times": {"this_property": ["HSE06 single point (4 atoms, 432 k-points): 19 s on 16 vCPUs (AMD EPYC).", "r²SCAN DFPT permittivity and Born charges with their ground state (4 atoms, 578 k-points): 55 s on 4 vCPUs (AMD EPYC).", "pydefect, image-charge correction: 1 s on 4 vCPUs (AMD EPYC).", "HSE06 ΔSCF core-level binding energy from a ground state and a spin-polarised core-hole run (64 atoms, 3×3×3 k-mesh): 39 min on 32 vCPUs (AMD EPYC).", "r²SCAN single point (4 atoms, 432 k-points): 2 s on 4 vCPUs (AMD EPYC).", "r²SCAN ΔSCF core-level binding energy from a ground state and a spin-polarised core-hole run (64 atoms, 3×3×3 k-mesh): 1.9 min on 16 vCPUs (AMD EPYC).", "Together these used 21 vCPU-hours."]}}